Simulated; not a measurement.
{"formula": "CrHfSe4", "space_group": "P2/m", "property": "magnetocrystalline anisotropy and orbital moments", "method": {"name": "r²SCAN with spin–orbit coupling, in the projected form, by second variation, summed by tetrahedra", "program": "dft", "known_error": "On 20 ferromagnetic metals in our tests, given their measured structures and orders, it had the measured easy direction for 16 and the anisotropy constant within a factor of two for 10, but another order can reverse its sign. r²SCAN has no unique form for spins that can tilt. On 60 random magnets with small cells, in the DFT code but with smearing, older PAW data and coarser k-meshes, the spin–orbit part in its multicollinear form, which we trust less, differed from the projected form's by a median of 21%, and had the other sign for 6. In the projected form, second variation came within 10% of self-consistent runs for 56 of the 58 of those that had both."}, "notes": ["With so heavy an element, second variation can be a third off a self-consistent result.", "The anisotropy is for 0 K, and includes the dipolar energy. We haven't tested the orbital moments against measurements.", "An element's sites are numbered as they come in the structure.", "The remaining notes are on the crystal's structure and ground state.", "Without a U, r²SCAN+rVV10 can turn an insulating sulfide or selenide with moments into a metal, as r²SCAN did GaV₄S₈ in our tests, though most such metals had no gap in HSE06 either.", "r²SCAN+rVV10 can give a metal moments that are too large, or that the real one lacks, and can choose the wrong order."], "caution": "Some of these results are doubtful; see the notes after them.", "structure": {"cell": {"a": 6.199, "b": 3.66, "c": 5.985, "beta": 90.05}, "sites": [["Cr", "1a", 0, 0, 0], ["Hf", "1e", 0.5, 0.5, 0], ["Se", "2m", 0.3242, 0, 0.2618], ["Se", "2n", 0.1493, 0.5, 0.7528]], "relaxed_in": "r²SCAN+rVV10", "starting_structure": "a calculated one from the Alexandria database"}, "values": {"anisotropy_constant_MJ_per_m3": 0.28, "anisotropy_energy_meV_per_magnetic_atom": 0.23, "easy_axis": "b", "hard_axis": "[1 0 0.81]", "direction_is_clear_of_the_k_point_error": false, "spin_magnetisation_T": 0.21, "orbital_moments_μB": {"spins along b": {"Cr": -0.004, "Se1": 0.005, "Se2": 0.014}, "spins along [3 0 −4]": {"Cr": -0.002, "Se1": 0.004, "Se2": 0.011}}}, "ground_state": {"method": "r²SCAN+rVV10", "program": "dft", "energy_above_hull_meV_per_atom": 60, "magnetic_order": "ferromagnetic"}, "notes_on_the_results": {"notes": ["Spin–orbit coupling is added to the collinear state by second variation. In r²SCAN the spin moments within atomic spheres are Cr 2.73, Se1 −0.08, Se2 −0.13 μB.", "The easiest direction comes out as b. Spins along [3 0 −4] cost 0.233 meV per magnetic atom more, and along [1 0 0.81], the hardest, 0.523. The barrier between the first two is K = 0.275 MJ/m³, to within about 0.167 from the k-points and how they are summed. K is too near its error, so which direction is easier isn't settled.", "In meV per magnetic atom, the energy along [3 0 −4] less that along b is made of +0.170 from spin–orbit coupling in second variation with smearing, +0.041 from removing the smearing and +0.022 from the dipolar fields between the atoms (without a sample's shape). Half the change in each element's spin–orbit energy is Cr −0.018, Hf +0.074, Se +0.067. That splits what two elements cause together equally between them, and would add up to the first part if second order were exact.", "Orbital moments are means over a site's atoms, projected on orthogonalised (Löwdin) atomic orbitals, in second variation, and positive where parallel to the atom's spin.", "The anisotropy field 2|K|/M would be 3.33 T and the hardness 2.83, but no field, magnetic hardness or energy product is given as a value, since K's sign isn't settled.", "The dipolar part is summed over the spin density of the run without spin–orbit coupling. It leaves out each atom's field on itself, taking an atom to be all the points that lie nearest to it. With touching spheres as the atoms, it would be +0.021 meV per magnetic atom, in place of +0.022.", "In its projected form, r²SCAN sees the spin density only along the direction that is being tested, so a tilt of the spins away from that direction has no exchange field.", "The finest k-mesh has 10,206 points. The directions' energies are summed on it by tetrahedra, which have no smearing but converge more slowly with the k-mesh. The density, the spin and orbital moments and the elements' shares have a Gaussian smearing of 0.1 eV. The PAW data and the cutoff, of 528 eV, are the defaults of the DFT code."]}, "run_times": {"this_property": ["r²SCAN single point (6 atoms, 378 k-points, spin-polarised): 39 s on 4 vCPUs (Intel Xeon).", "NumPy and SciPy, dipolar sum over the spin density: 4 s on 4 vCPUs (Intel Xeon).", "r²SCAN single point with force-theorem magnetic anisotropy, continued from the converged state, 2 runs (6 atoms, 378 k-points, spin-polarised): 6.4 min (3,024-point k-mesh for the non-self-consistent bands) and 13 min (10,206-point k-mesh for the non-self-consistent bands) on 4 vCPUs (Intel Xeon).", "Together these used 79 vCPU-minutes."]}}